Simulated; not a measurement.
{"step": "AlClI3* → AlClI2* + I*", "face": "RhAl(110)", "about": "Part of a network of reactions for the thermal atomic layer deposition of RhAl on itself. The slab was cut from the crystal at rev-vdW-DF2's lattice (a = 2.990 Å), and is 6.4 Å thick, with its lowest 50% of atoms held and Al and Rh outermost. In rev-vdW-DF2 it had the lowest surface energy of 8 endings of 5 low-index faces that aren't polar, each in its smallest cell, at chemical potentials midway between those of the film's equilibria with its two neighbouring solids. In rev-vdW-DF2's tests of this slab with Cl, CO and an adatom, a finer k-mesh than the energies' moved an energy of adsorption by up to 0.04 eV (2.3%), a wider cell (where the site was the same) by 0.009 eV (0.5%), and more held layers by 0.06 eV (3.7%), where the percentages are of those energies' mean size.", "method": "Plane-wave PAW DFT in our DFT code. rev-vdW-DF2 made the structures and vibrations, from starts that learned potentials proposed, and r²SCAN+rVV10, optB88-vdW and RPBE are single points on those structures. optB88-vdW is close kin to rev-vdW-DF2, so their agreement shows little, and RPBE has no dispersion, so it binds large fragments too weakly. A star marks what is adsorbed. Each fragment is alone in its cell on a clean face, where a film that grows is crowded and rough. Energies are electronic, with no zero-point energy unless they say so. The slab is Al32Rh32, with its lowest 32 atoms held, in a cell of 1.01 nm² by 25 Å, with a dipole correction. Its k-mesh is 2×2 shifted for structures and 3×3 for energies, which are extrapolated from a Gaussian smearing of 0.2 eV. Each energy had a search for lower electronic states. rev-vdW-DF2's also tested for a magnet, and the other methods have spin only where it found one. Wavenumbers are with the slab held still, so by the reduced mass the stretch of a bond to one of its atoms is too low, by up to about half where that atom is much the lighter. Reactants and products are each at their lowest found, and apart, from runs that aren't among those timed here. Atoms count as bonded within 1.22 times the sum of their covalent radii plus 0.1 Å, and hollows of different stacking aren't told apart.", "search": "The learned potential PET-MAD began 18 scans and 40 guesses with the bonds half made, and refined the lowest, which it also tried at 24 other places. Another learned potential climbed from 32 copies of the lowest tops. DFT tried 2 of the lowest paths, and a lower one may exist. Moves between sites and conformers are taken to be faster than the step. One calculator jumped between all these structures, which is the likely cause of any warning on its trajectory's energy.", "known_errors": ["Against 15 barriers of small molecules on Ru, Rh, Ir and NiAl, derived from measurements (three are those of functionals that match molecular beams, one of them RPBE), the mean absolute error was 0.41 eV (46% of the mean size) in rev-vdW-DF2, 0.50 (55%) in r²SCAN+rVV10, 0.35 (39%) in optB88-vdW and 0.16 (18%) in RPBE. On average rev-vdW-DF2 put the 7 from the gas 0.56 eV (77%) too low, the 5 splittings on the surface 0.29 eV (31%) too low and the 3 recombinations 0.28 eV (22%) too high. In rev-vdW-DF2, 29 differences between them of over 0.2 eV (0.87 on average) were 58% off, and 86% had the right sign. So rev-vdW-DF2 missed our pass mark (0.2 eV and 25%, with differences under 50% off and 85% right in sign). RPBE met it. Trends between faces are barely tested. No measured case had a halogen, a precursor or a large ligand, or was on Mo or a silicide.", "In all 26 whole reactions that were checked against tabulated enthalpies (of metal halides, carbonyls and RuO₄), all four methods put the way from the gaseous precursor to the film too far uphill, by a mean 1.6 to 1.9 eV a molecule (47% to 57% of the mean size). Their spread doesn't show this error, and how it's shared among the steps is unknown.", "A random 162 steps were searched again on PET-MAD alone, about three times as hard and from another seed. In rev-vdW-DF2 its top was over 0.1 eV lower (about 14% of a typical barrier) in 24, and that much higher in 11. Only 10 of the lower ones were converged saddles that lead to the products, and those were at most 0.5 eV lower.", "As a test of the program alone, VASP made r²SCAN+rVV10 single points on the same structures for 1099 steps of smaller fragments without spin. Its barriers differed from our DFT code's by a mean 0.004 eV (0.6% of their mean size), and by at most 0.03."], "outcome": "The top is a saddle that was converged on DFT's forces, with a negative curvature along its mode. DFT relaxations from its two sides gave the structures before and after it. Those could stop at 0.05 eV/Å, so either may be a shelf and no true minimum. The saddle's mode hardly changes the reacting Al–I distance, so it's mainly another motion, such as a turn, a slide or an approach to the slab.", "top_above_the_reactants_eV": {"rev-vdW-DF2": 0.1, "r²SCAN+rVV10": 0.11, "optB88-vdW": 0.12, "RPBE": 0.11, "range": "0.02 eV, 18% of their mean size (0.02 eV without RPBE)"}, "reaction_energy_eV": {"rev-vdW-DF2": -0.72, "r²SCAN+rVV10": -0.69, "optB88-vdW": -0.68, "RPBE": -0.68, "range": "0.04 eV, 6% of their mean size (0.04 eV without RPBE)", "signs": "agree"}, "rates": {"about": "By transition-state theory, at kT/h over the highest in free energy of the top and the two sides, with no tunnelling, diffusion or count of equivalent paths. Where two fragments meet, a constant is per site, and is to be multiplied by both coverages. The adsorbate's atoms vibrate harmonically on a rigid slab, with imaginary modes and those under 50 cm⁻¹ raised to that, which understates the entropy of what is loosely bound.", "°C": [200, 300, 400], "forward": {"rev-vdW-DF2_zero_point_change_to_the_top_eV": -0.01, "rev-vdW-DF2_prefactor_over_the_top_at_300_°C_per_s": "1.7e+12", "log10_rate_constant_per_s": {"rev-vdW-DF2": [11.2, 11.4, 11.6], "r²SCAN+rVV10": [11.2, 11.3, 11.5], "optB88-vdW": [11.0, 11.2, 11.4], "RPBE": [11.1, 11.3, 11.5], "range": [0.2, 0.2, 0.2], "range_without_RPBE": [0.2, 0.2, 0.2]}}, "backward": {"rev-vdW-DF2_zero_point_change_to_the_top_eV": 0.0, "rev-vdW-DF2_prefactor_over_the_top_at_300_°C_per_s": "9.8e+11", "log10_rate_constant_per_s": {"rev-vdW-DF2": [3.2, 4.7, 5.8], "r²SCAN+rVV10": [3.5, 4.9, 6.0], "optB88-vdW": [3.5, 4.9, 6.0], "RPBE": [3.5, 5.0, 6.0], "range": [0.3, 0.3, 0.2], "range_without_RPBE": [0.3, 0.2, 0.2]}}}, "in_rev-vdW-DF2": {"apart": {"AlClI3*": "I to 1 Rh (×2); I to 1 Al and 2 Rh", "AlClI2*": "Al to 1 Al and 1 Rh; I to 1 Rh (×2)", "I*": "I to 1 Al and 2 Rh"}, "along_the_path": {"before": {"eV_against_the_top_on_the_structures_mesh": -0.15, "parting_Al1–I4_Å": 2.59, "bonded": "I to 1 Rh (×2); I to 1 Al and 2 Rh"}, "top": {"eV_against_the_top_on_the_structures_mesh": 0.0, "parting_Al1–I4_Å": 2.67, "bonded": "I to 1 Rh (×2); I to 1 Al and 2 Rh"}, "after": {"eV_against_the_top_on_the_structures_mesh": -1.49, "parting_Al1–I4_Å": 4.01, "bonded": "Al to 2 Al and 2 Rh; I to 1 Al and 2 Rh (×2); I to 1 Al and 1 Rh"}}, "at_the_top": {"bonds_to_the_slab_Å": {"I3–Rh(s)": [2.74], "I4–Rh(s)": [2.85, 2.94], "I4–Al(s)": [3.14], "I5–Rh(s)": [2.76]}, "own_bonds_Å": {"Al1–Cl2": 2.13, "Al1–I3": 2.61, "Al1–I4": 2.67, "Al1–I5": 2.64}, "bader_charge_e": -0.19, "bader_charges_e": {"Al1": 2.06, "Cl2": -0.79, "I3": -0.49, "I4": -0.47, "I5": -0.49}, "work_function_eV": {"clean": 5.05, "with_it": 5.02}, "d_band_centre_of_the_bonded_atoms_when_clean_eV": -1.61, "largest_move_of_a_slab_atom_Å": 0.17, "wavenumbers_cm-1": "39i 22 30 35 47 53 71 78 95 112 114 136 269 296 472", "structure_Å": "Al1 0.00 0.00 3.06; Cl2 -0.06 -0.19 5.18; I3 2.22 1.32 2.67; I4 -0.11 -2.58 2.37; I5 -2.26 1.29 2.59; Rh(s) 2.33 1.30 -0.07; Al(s) 1.56 -3.60 -0.08; Rh(s) 0.55 -1.12 -0.10; Rh(s) -1.11 -3.52 -0.12; Rh(s) -2.85 1.35 -0.10"}}, "notes": ["Past the top further bonds part, to give AlCl* + 3 I*, so the path doesn't end at the equation's products, and any backward rate follows only from detailed balance."], "doubts": ["Some of these results are doubtful; see the notes after them."], "notes_on_the_results": {"doubts": ["AlClI2* has a pose 0.53 eV lower in rev-vdW-DF2 that counts as broken, though its Al–I distance is only 3.42 Å, so its energy depends on where a bond is taken to end."]}, "run_times": ["a search for a fragment's poses with the learned potential PET-MAD (69 atoms): 476 s on 16 vCPUs (AMD EPYC).", "a search for a step's saddles with the learned potential PET-MAD (69 atoms): 737 s on 16 vCPUs (AMD EPYC).", "rev-vdW-DF2 search for a saddle and its ends in our DFT code, with the learned potential PET-MAD choosing the steps (69 atoms): 878 s on 16 vCPUs (Intel Xeon).", "rev-vdW-DF2 relaxation of a slab in our DFT code (64 atoms): 21 s on 16 vCPUs (AMD EPYC).", "rev-vdW-DF2 single point on a slab in our DFT code, with a search for lower electronic states, 3 runs (64 to 69 atoms): 12 to 153 s each on 16 vCPUs (AMD EPYC).", "r²SCAN+rVV10 single point on a slab in our DFT code, with a search for lower electronic states, 2 runs (64 to 69 atoms): 72 to 352 s each on 16 vCPUs (AMD EPYC, Intel Xeon).", "optB88-vdW single point on a slab in our DFT code, with a search for lower electronic states, 2 runs (64 to 69 atoms): 21 to 47 s each on 16 vCPUs (AMD EPYC, Intel Xeon).", "RPBE single point on a slab in our DFT code, with a search for lower electronic states, 2 runs (64 to 69 atoms): 18 to 23 s each on 16 vCPUs (AMD EPYC).", "searches for saddles and their ends with a learned potential, and not DFT (69 atoms): 16 s on one shared H100.", "rev-vdW-DF2 force constants of an adsorbate by finite differences in our DFT code (69 atoms): 289 s on 16 vCPUs (AMD EPYC)."]}